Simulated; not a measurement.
{"formula": "Mg2HgCdS4", "space_group": "I-42m", "property": "point defect", "of": {"defect": "Al on Mg's site"}, "method": {"name": "r²SCAN supercell at one k-point, searched from several starting structures in PBEsol, corrected for its size, and set against HSE06's band edges", "program": "VASP 6.6.1, with our DFT code for the band edges and the permittivity, and pydefect 0.10.1 for the correction"}, "notes": ["Charges from +1 to −1 were calculated, in a supercell of 48 atoms whose images lie 10.8 Å apart. There, at one mean-value k-point, away from Γ, VASP relaxed ten defect structures with PBEsol, and then, with r²SCAN, the best at each charge that the defect held. A relaxation stops, often at its first step in the second functional, once it is predicted to gain under 4 meV more in the first or 8 meV in the second, and that gain is counted. One that runs out of steps may have up to 50 meV left. The size correction (after Kumagai and Oba) uses a static permittivity of 8.8 to 9.6 by axis.", "The remaining notes are on the crystal's structure and ground state.", "The gap in r²SCAN is typically 20 to 30% too narrow, by our tests."], "caution": "Some of these results are doubtful; see the notes after them.", "values": {"host_band_gap_eV": 2.58, "stable_charges": [1, 0], "transition_levels": [{"charges": "+1/0", "above_valence_band_eV": 2.55, "below_conduction_band_eV": 0.04, "kind": "shallow donor"}], "formation_energy_with_fermi_level_at_valence_band_top_eV": {"+1": -1.55, "0": 0.99, "-1": 4.15}, "formation_energy_with_fermi_level_in_mid_gap_eV": -0.26, "growth_for_these_energies": {"favours_the_defect": "most", "chemical_potentials_from_elements_at_0_K_eV": {"Al": -2.53, "Mg": -2.87}, "in_equilibrium_with": ["the phases into which the crystal would decompose, in its place", "elemental Hg", "solid CdS from the Materials Project", "solid HgS from the Materials Project", "solid MgS from the Materials Project", "solid CdAl₂S₄ from the Materials Project"]}}, "structure": {"cell": {"a": 5.799, "c": 11.475}, "sites": [["Mg", "4d", 0, 0.5, 0.25], ["Hg", "2a", 0, 0, 0], ["Cd", "2b", 0, 0, 0.5], ["S", "8i", 0.2479, 0.2479, 0.3673]], "relaxed_in": "r²SCAN", "starting_structure": "a calculated one from the Alexandria database"}, "ground_state": {"method": "r²SCAN", "program": "our DFT code", "energy_above_hull_meV_per_atom": 27, "magnetic_order": "none"}, "notes_on_the_results": {"notes": ["Aligned by the mean electrostatic potential, HSE06's valence-band top lies 0.40 eV below r²SCAN's, and its conduction-band bottom 0.16 eV above r²SCAN's, whose gap is 2.02 eV with the supercell's settings. These values leave out spin–orbit coupling, which hardly changes the ground state's gap. Unless it is said below, a deep level stays put while those edges move, so its depth changes by that edge's shift.", "The level (+1/0) is shallow: no deeper state of its electron was found by a search that began in PBEsol, and a hydrogen-like model with a calculated band mass of 0.22 free-electron masses binds it by roughly 0.035 eV. No negative state was found to be stable in the gap (though the crossing (+1/−1) lies only 0.27 eV inside the conduction band).", "At a charge of +1, it has 4 S at 2.29 Å, where Mg had 4 S at 2.45 Å.", "At a charge of −1 it or the atoms near it can rearrange, but the best such structure that was found misses being stable by 0.57 eV where it comes nearest: it has 4 S at 2.18 to 2.31 Å, where Mg had 4 S at 2.45 Å, and one Hg atom has moved 1.4 Å off its site.", "These energies put the crystal 27 meV per atom above its competing phases of other formulas, which is within the functional's error, so it is taken as level with them, which narrows the chemical potentials' range or fixes them.", "At a charge of −1 the extra electrons spread widely from each of the search's usual starting structures that settled in PBEsol, whose conduction band lies too low. So three distorted starting structures were relaxed again at a k-point where that band lies 0.61 eV higher. The lowest structure that kept those electrons localised was relaxed in r²SCAN at the usual k-point, and kept them there too.", "With the Fermi level less than 1.55 eV above the valence-band top its energy is below zero, so it would form until it had pushed the Fermi level back.", "Only the nearest neighbours are listed, so longer bonds may be left out. HSE06 often makes so wide a gap too narrow, by a few tenths of an eV or, in the widest, by over 2 eV, so levels may lie further from one edge or both than is given, and one just inside the true gap may be missed. The edges' error also passes into the formation energies of charged states, and of those with a shallow or localised carrier."], "on_the_method": {"known_error": "Twenty donors' levels were 0.15 eV from measured ones on average, but the seven deeper than 0.1 eV were 0.4 off and the worst 1.4; formation energies were 0.5 eV off for Schottky and Frenkel pairs, nearly all in halides, and a like calculation of neutral oxygen vacancies was 0.8 eV off."}}, "run_times": {"this_property": ["Our DFT code, r²SCAN single point (8 atoms, 75 k-points): 7 s on 4 vCPUs (AMD EPYC).", "Our DFT code, HSE06 single point with band energies (8 atoms, 75 k-points, bands at 1 k-point): 42 s on 16 vCPUs (AMD EPYC).", "Our DFT code, r²SCAN single point with band energies (8 atoms, 5×5×5 k-mesh, bands at 4 k-points): 7 s on 4 vCPUs (AMD EPYC).", "Our DFT code, r²SCAN DFPT Γ-point phonons, permittivity and Born charges with their ground state (8 atoms, 75 k-points, further k-points of its own for the field's response): 22 s on 16 vCPUs (AMD EPYC).", "pydefect, finite-size charge corrections, 14 runs: 3 to 4 s each on 4 vCPUs (AMD EPYC), summing to 52 s.", "Its runs, timed or not, include those on the perfect crystal, and any on an element, but not those behind its hull of competing phases."]}}